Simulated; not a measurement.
{"formula": "TiTa4Nb4", "space_group": "I4/mmm", "property": "plasma frequency and Fermi velocity", "method": {"name": "r²SCAN", "program": "The DFT code and BoltzTraP2 26.3.1", "known_error": "In our tests on 28 metals, its plasma frequencies missed the measured ones by 13% in the median and were mostly too high, most of all in the magnets Fe and FeSn, at 1.7 and 2.6 times the measured."}, "notes": ["The sums over the Fermi surface are at 300 K, without spin–orbit coupling. The plasma frequency is Drude's, unscreened. All electrons are taken to have one mean free path λ, which isn't calculated. Correlations that make electrons heavier are left out.", "These are the figures of the magnetic order that is given, and can change much with that order."], "caution": "Some of these results are doubtful; see the notes after them.", "structure": {"cell": {"a": 9.88, "c": 3.305}, "sites": [["Ti", "2a", 0, 0, 0], ["Ta", "8h", 0.3333, 0.3333, 0], ["Nb", "8i", 0.3321, 0, 0]], "relaxed_in": "r²SCAN", "starting_structure": "a calculated one from the Alexandria database"}, "values": {"plasma_frequency_eV": 5.21, "rms_fermi_velocity_1e5_m_per_s": 3.72, "resistivity_times_mean_free_path_1e-16_ohm_m2": 7.4, "lowest_plasma_frequency_eV": 4.45, "highest_plasma_frequency_eV": 6.46, "resistivity_times_mean_free_path_along_best_axis_1e-16_ohm_m2": 4.91, "resistivity_times_mean_free_path_along_worst_axis_1e-16_ohm_m2": 9.92}, "ground_state": {"method": "r²SCAN", "program": "dft", "energy_above_hull_meV_per_atom": 26, "magnetic_order": "antiferromagnetic"}, "notes_on_the_results": {"notes": ["The plasma frequency is 4.45 eV in the ab plane and 6.46 along c, with a root mean square of 5.21. On their own k-mesh, these sums have 1.35 states per eV and atom at the Fermi level.", "The resistivity times λ is 9.92 × 10⁻¹⁶ Ω m² in the ab plane and 4.91 along c, with a harmonic mean of 7.40.", "These figures aren't quite converged: between the two densest k-meshes that were used, the lowest, the middle and the highest plasma frequency differ by 0.26, 0.24 and 0.15 eV, and their root mean square by 4%.", "A check of the slopes at some points suggests that the interpolation makes the plasma frequency about 4% too low.", "The remaining notes are on the crystal's structure and ground state.", "Only some starts reach its moments, and DFT often gives such a metal moments that the real one lacks, so this one's may not be real."]}, "run_times": {"this_property": ["r²SCAN single point with band energies, 48 runs (18 atoms, 324 k-points, spin-polarised): from 43 s (bands at 201 k-points) to 3.0 min (bands at 391 k-points) on 16 vCPUs, summing to 86 min.", "BoltzTraP2, band interpolation and Boltzmann transport, 4 runs (18 atoms): from 8 s (46 bands, 201 irreducible k-points) to 22 s (46 bands, 1,371 irreducible k-points) on 4 vCPUs (AMD EPYC), summing to 49 s.", "BoltzTraP2, band interpolation and Boltzmann transport, 2 runs (18 atoms, 46 bands): 50 s (3,524 irreducible k-points) and 6.8 min (10,394 irreducible k-points) on 32 vCPUs (AMD EPYC).", "Together these used 27 vCPU-hours."]}}